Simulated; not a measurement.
{"formula": "Sc2NiPt", "space_group": "P4/mmm", "property": "plasma frequency and Fermi velocity", "method": {"name": "r²SCAN", "program": "The DFT code and BoltzTraP2 26.3.1", "known_error": "In our tests on 28 metals, its plasma frequencies missed the measured ones by 13% in the median and were mostly too high, most of all in the magnets Fe and FeSn, at 1.7 and 2.6 times the measured."}, "notes": ["BoltzTraP2 interpolated the bands from 288 irreducible k-points. The sums over the Fermi surface are at 300 K, without spin–orbit coupling. The plasma frequency is Drude's, unscreened. All electrons are taken to have one mean free path λ, which isn't calculated. Correlations that make electrons heavier are left out."], "caution": "The crystal's structure or ground state is in some doubt; see the notes after the results.", "structure": {"cell": {"a": 3.226, "c": 6.411}, "sites": [["Sc", "2g", 0, 0, 0.241], ["Ni", "1c", 0.5, 0.5, 0], ["Pt", "1d", 0.5, 0.5, 0.5]], "relaxed_in": "r²SCAN", "starting_structure": "a calculated one from the Open Quantum Materials Database"}, "values": {"plasma_frequency_eV": 6.51, "rms_fermi_velocity_1e5_m_per_s": 6.71, "resistivity_times_mean_free_path_1e-16_ohm_m2": 8.1, "lowest_plasma_frequency_eV": 6.31, "highest_plasma_frequency_eV": 6.6, "resistivity_times_mean_free_path_along_best_axis_1e-16_ohm_m2": 8.05, "resistivity_times_mean_free_path_along_worst_axis_1e-16_ohm_m2": 8.21}, "ground_state": {"method": "r²SCAN", "program": "dft", "energy_above_hull_meV_per_atom": 17, "magnetic_order": "none"}, "notes_on_the_results": {"notes": ["The plasma frequency is 6.60 eV in the ab plane and 6.31 along c, with a root mean square of 6.51. On their own k-mesh, these sums have 0.60 states per eV and atom at the Fermi level.", "The resistivity times λ is 8.05 × 10⁻¹⁶ Ω m² in the ab plane and 8.21 along c, with a harmonic mean of 8.10.", "The remaining notes are on the crystal's structure and ground state.", "Another structure of this formula, one from the Materials Project in space group Fm-3m, lies 17 meV per atom below the crystal."]}, "run_times": {"this_property": ["r²SCAN single point with band energies, 3 runs (4 atoms, 648 k-points): from 12 s (bands at 108 k-points) to 18 s (bands at 320 k-points) on 4 vCPUs (Intel Xeon), summing to 44 s.", "BoltzTraP2, band interpolation and Boltzmann transport, 2 runs (4 atoms, 4 bands): 11 s (108 irreducible k-points) and 14 s (288 irreducible k-points) on 4 vCPUs (AMD EPYC).", "Together these used 4.6 vCPU-minutes."]}}